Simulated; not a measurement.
{"formula": "Sr2CuCl6", "space_group": "P2_1/c", "property": "magnetic ground state among collinear orders", "method": {"name": "r²SCAN+rVV10", "program": "dft", "known_error": "On insulators without a U in our tests, it told rightly whether a magnet has a net moment or is an antiferromagnet in 124 of 135, missed measured ordered moments by 0.4 μB on average, and gave an order to 9 of 22 that really have none. Its competing phases and elements may have used any of our builds. Put on one zero, their energies agreed within 0.13 meV per atom in nine of ten, but about one magnetic run in fifty ended in another state."}, "notes": ["The moments are spins alone, and a site's is that within a sphere whose radius is about 0.4 of its atom's shortest bond.", "A label such as Cl1 counts that element's sites, in the structure's order.", "Without a U, the gap in r²SCAN+rVV10 of a compound with moments on an open d shell can be several times too narrow."], "caution": "Some of these results are doubtful; see the notes after them.", "values": {"magnetic_order": "ferromagnetic", "kind_of_order_is_decided_in_this_method": false, "net_moment_μB_per_formula_unit": 1.0, "magnetisation_T": 0.053, "site_moments_μB": {"Cu": 0.58, "Cl1": 0.08, "Cl3": 0.08}, "list_of_orders": [{"order": "parallel spins", "energy_meV_per_magnetic_atom": 0}, {"order": "spins opposed in none of the Cu–Cu pairs at 6.25 Å and half at 6.68 Å", "energy_meV_per_magnetic_atom": 0.3}, {"order": "spins opposed in all of the Cu–Cu pairs at 6.25 Å and all at 6.68 Å", "energy_meV_per_magnetic_atom": 0.3}, {"order": "spins opposed in all of the Cu–Cu pairs at 6.25 Å and none at 6.68 Å", "energy_meV_per_magnetic_atom": 0.3}]}, "structure": {"cell": {"a": 6.254, "b": 7.757, "c": 10.873, "beta": 123.9}, "sites": [["Sr", "4e", 0.2878, 0.1157, 0.7396], ["Cu", "2a", 0, 0, 0], ["Cl", "4e", 0.1414, 0.0213, 0.243], ["Cl", "4e", 0.2244, 0.6812, 0.0552], ["Cl", "4e", 0.3631, 0.1532, 0.0473]], "relaxed_in": "r²SCAN+rVV10", "starting_structure": "a calculated one from the Alexandria database"}, "ground_state": {"method": "r²SCAN+rVV10", "program": "dft", "energy_above_hull_meV_per_atom": 6}, "notes_on_the_results": {"notes": ["By their coarse meshes of k-points, the list's energies can be several meV off.", "The lowest orders that were compared lie within 1 meV per magnetic atom of each other, so in this method the crystal would order only below about 10 K, if at all, unless other pairs of spins couple more strongly.", "The magnetic order is undecided, since the lowest states are too close to rank with confidence. One of them has opposed spins and no net moment, and the values are for another.", "This is the lowest state found from seven collinear starts. The list's distances and energies, per Cu, are from rougher runs with fewer k-points, on the structure relaxed from parallel spins. With the full k-points, and relaxed only where that promised a gain, the best other state lies 0.3 meV per Cu higher. The list leaves out further states, from +0.4 up."]}}